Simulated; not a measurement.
{"series": "The resistance of grain boundaries in Os (hcp): twins by 180° about the boundary's normal", "what_changes": "the plane. A member keeps its usual name, which may be another description of the same boundary.", "about": "These values are gathered from the members' own records, and the series may have further members that aren't given here. A pair of members is compared in the methods that have both. The methods disagree on it if two put it in opposite orders, each by more than any stated margin, and it's otherwise too close to tell if one is within that margin. Signs are counted likewise. A percentage is null where the mean size is within the margin. Agreement between methods doesn't show that they're right.", "quantities": [{"quantity": "the specific resistance at 300 K, in fΩ m²", "methods_and_checks": ["Landauer transmission from plane-wave DFT, in r²SCAN, PBEsol, LAK (the meta-GGA of Lebeda, Aschebrock and Kümmel) and PBEsol+SOC (with spin–orbit coupling), across one flat, ordered boundary that r²SCAN relaxed from potentials' proposals. The resistance leaves out the perfect crystals' ballistic one. This method missed its lab check. As a share of what measured polycrystals show for each boundary crossed, which is itself uncertain by up to twofold, the median resistance of clean coincidence boundaries was about 90% in Al, 20% in Cu and 20% in Ni. Against less certain measurements it was about 50% in Au and 80% in Mo. Aluminium's coherent twin resisted 9 times as much as in its one measurement, in each of two programs. Earlier studies by this method missed too, as real boundaries in bulk metals resisted more than the calculated ones."], "members": [{"member": "(10-11)[1-210] symmetric tilt boundary", "r²SCAN": 0.354, "PBEsol": 0.35, "LAK": 0.362, "PBEsol+SOC": 0.389}, {"member": "(10-12)[1-210] symmetric tilt boundary", "note": "In the transmission's longer slab r²SCAN leaves a force of 0.16 eV/Å on a relaxed atom.", "r²SCAN": 0.785, "PBEsol": 0.768, "LAK": 0.833, "PBEsol+SOC": 0.798}, {"member": "(10-13)[1-210] symmetric tilt boundary", "note": "In the transmission's longer slab r²SCAN leaves a force of 0.23 eV/Å on a relaxed atom.", "r²SCAN": 0.42, "PBEsol": 0.418, "LAK": 0.431, "PBEsol+SOC": 0.457}, {"member": "(10-14)[1-210] symmetric tilt boundary", "note": "In the transmission's longer slab r²SCAN leaves a force of 0.25 eV/Å on a relaxed atom.", "r²SCAN": 0.811, "PBEsol": 0.796, "LAK": 0.86, "PBEsol+SOC": 0.828}, {"member": "(11-21)[1-100] symmetric tilt boundary", "r²SCAN": 0.559, "PBEsol": 0.552, "LAK": 0.587, "PBEsol+SOC": 0.586}, {"member": "(11-22)[1-100] symmetric tilt boundary", "r²SCAN": 0.542, "PBEsol": 0.534, "LAK": 0.569, "PBEsol+SOC": 0.547}, {"member": "(11-23)[1-100] symmetric tilt boundary", "note": "In the transmission's longer slab r²SCAN leaves a force of 0.15 eV/Å on a relaxed atom.", "r²SCAN": 0.78, "PBEsol": 0.768, "LAK": 0.804, "PBEsol+SOC": 0.793}, {"member": "(11-24)[1-100] symmetric tilt boundary", "note": "In the transmission's longer slab r²SCAN leaves a force of 0.24 eV/Å on a relaxed atom.", "r²SCAN": 1.19, "PBEsol": 1.15, "LAK": 1.3, "PBEsol+SOC": 1.2}, {"member": "(20-21)[1-210] symmetric tilt boundary", "note": "In the transmission's longer slab r²SCAN leaves a force of 0.17 eV/Å on a relaxed atom.", "r²SCAN": 0.775, "PBEsol": 0.759, "LAK": 0.863, "PBEsol+SOC": 0.805}, {"member": "(20-23)[1-210] symmetric tilt boundary", "note": "In the transmission's longer slab r²SCAN leaves a force of 0.10 eV/Å on a relaxed atom.", "r²SCAN": 0.746, "PBEsol": 0.734, "LAK": 0.803, "PBEsol+SOC": 0.798}, {"member": "(21-31) twin boundary", "r²SCAN": 1.26, "PBEsol": 1.22, "LAK": 1.4, "PBEsol+SOC": 1.29}, {"member": "(21-32) twin boundary", "r²SCAN": 1.07, "PBEsol": 1.05, "LAK": 1.13, "PBEsol+SOC": 1.08}, {"member": "(21-33) twin boundary", "r²SCAN": 0.907, "PBEsol": 0.893, "LAK": 0.966, "PBEsol+SOC": 0.931}, {"member": "(21-34) twin boundary", "note": "In the transmission's longer slab r²SCAN leaves a force of 0.14 eV/Å on a relaxed atom.", "r²SCAN": 0.896, "PBEsol": 0.885, "LAK": 0.945, "PBEsol+SOC": 0.915}, {"member": "(22-41)[1-100] symmetric tilt boundary", "r²SCAN": 0.735, "PBEsol": 0.718, "LAK": 0.807, "PBEsol+SOC": 0.768}, {"member": "(22-43)[1-100] symmetric tilt boundary", "r²SCAN": 0.835, "PBEsol": 0.821, "LAK": 0.892, "PBEsol+SOC": 0.877}, {"member": "(30-31)[1-210] symmetric tilt boundary", "note": "In the transmission's longer slab r²SCAN leaves a force of 0.15 eV/Å on a relaxed atom.", "r²SCAN": 1.08, "PBEsol": 1.06, "LAK": 1.17, "PBEsol+SOC": 1.12}, {"member": "(30-32)[1-210] symmetric tilt boundary", "note": "In the transmission's longer slab r²SCAN leaves a force of 0.15 eV/Å on a relaxed atom.", "r²SCAN": 1.01, "PBEsol": 0.984, "LAK": 1.09, "PBEsol+SOC": 1.07}, {"member": "(30-34)[1-210] symmetric tilt boundary", "note": "In the transmission's longer slab r²SCAN leaves a force of 0.16 eV/Å on a relaxed atom.", "r²SCAN": 0.615, "PBEsol": 0.604, "LAK": 0.66, "PBEsol+SOC": 0.684}, {"member": "(31-41) twin boundary", "r²SCAN": 1.58, "PBEsol": 1.52, "LAK": 1.79, "PBEsol+SOC": 1.63}, {"member": "(31-42) twin boundary", "r²SCAN": 1.39, "PBEsol": 1.35, "LAK": 1.53, "PBEsol+SOC": 1.38}, {"member": "(31-43) twin boundary", "r²SCAN": 0.929, "PBEsol": 0.912, "LAK": 0.993, "PBEsol+SOC": 0.966}, {"member": "Σ13 (31-40)[0001] symmetric tilt boundary", "note": "In the transmission's longer slab r²SCAN leaves a force of 0.11 eV/Å on a relaxed atom.", "r²SCAN": 1.11, "PBEsol": 1.09, "LAK": 1.19, "PBEsol+SOC": 1.17}, {"member": "Σ7 (21-30)[0001] symmetric tilt boundary", "note": "In the transmission's longer slab r²SCAN leaves a force of 0.11 eV/Å on a relaxed atom.", "r²SCAN": 1.5, "PBEsol": 1.47, "LAK": 1.67, "PBEsol+SOC": 1.55}], "agreement": {"margin": 0.02, "all methods": {"on_each_member's_sign": {"agree": 24, "disagree": 0}, "on_each_pair's_order": {"agree": 261, "disagree": 0, "too_close_to_tell": 15}}, "PBEsol against r²SCAN": {"on_each_member's_sign": {"agree": 24, "disagree": 0}, "on_each_pair's_order": {"agree": 268, "disagree": 0, "too_close_to_tell": 8}, "mean_difference": -0.0197, "mean_absolute_difference_as_percent_of_the_mean_size": 2.2, "mean_absolute_difference_in_changes_between_members_as_percent_of_their_mean_size": 3.9}, "LAK against r²SCAN": {"on_each_member's_sign": {"agree": 24, "disagree": 0}, "on_each_pair's_order": {"agree": 265, "disagree": 0, "too_close_to_tell": 11}, "mean_difference": 0.0736, "mean_absolute_difference_as_percent_of_the_mean_size": 8.1, "mean_absolute_difference_in_changes_between_members_as_percent_of_their_mean_size": 14.7}, "PBEsol+SOC against r²SCAN": {"on_each_member's_sign": {"agree": 24, "disagree": 0}, "on_each_pair's_order": {"agree": 265, "disagree": 0, "too_close_to_tell": 11}, "mean_difference": 0.0314, "mean_absolute_difference_as_percent_of_the_mean_size": 3.5, "mean_absolute_difference_in_changes_between_members_as_percent_of_their_mean_size": 6.2}}}]}